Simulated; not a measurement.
{"formula": "YRuSi3", "space_group": "I4mm", "property": "relaxed structure and formation energy", "method": {"name": "r²SCAN", "program": "dft", "known_error": "On alloys and other crystals with few anions or none in our tests, it missed measured formation enthalpies by 0.05 eV per atom and volumes by 1.5% on average. Its competing phases and elements may have used any of our builds. Put on one zero, their energies agreed within 0.13 meV per atom in nine of ten, but about one magnetic run in fifty ended in another state."}, "notes": ["A learned potential took the relaxation's first steps, and DFT finished it. No distortion of lower symmetry was looked for, except any that an order of spins or orbitals brings, so the crystal may be unstable against one.", "The hull is built from a list of measured and predicted phases of these elements, in the same method. Most of those were relaxed by a learned potential and then loosely by DFT, which in a few left the potential's cell as it was.", "In our tests the cohesive energies of 22 transition metals missed by 0.4 eV per atom on average, and a compound carries its elements' errors in proportion.", "The states at the Fermi level are averaged over about 0.1 eV.", "A label such as Si1 counts that element's sites, in the structure's order.", "The formation energy is relative to hcp Y (ferromagnetic in r²SCAN, unlike the real metal; the moments lower that metal by about 40 meV per Y atom), hcp Ru and diamond Si.", "Our list of phases has no other structure of this formula, so none was compared."], "values": {"formation_energy_eV_per_atom": -0.694, "energy_above_hull_meV_per_atom": 37, "cohesive_energy_eV_per_atom": 5.58, "band_gap_eV": 0.0, "states_at_fermi_level_per_eV_per_atom": 0.36, "unenhanced_sommerfeld_coefficient_mJ_per_K2_per_mol_of_atoms": 0.84, "density_g_per_cm3": 5.37, "volume_Å3_per_atom": 16.95, "magnetic_order": "none", "dimensions_of_bonding": 3, "is_polar": true, "nearest_neighbours_Å": {"Ru–Si": 2.31, "Y–Si": 3.02}, "neighbours": {"Y": "12 Si (4 at 3.02, 4 at 3.11 and 4 at 3.34 Å) and 5 Ru (4 at 3.32 and 1 at 3.39 Å)", "Ru": "5 Si (1 at 2.31 and 4 at 2.33 Å) and 5 Y (4 at 3.32 and 1 at 3.39 Å)", "Si1": "1 Ru at 2.31 Å, 4 Si at 2.60 Å and 4 Y at 3.02 Å", "Si2": "2 Ru at 2.33 Å (125° apart), 2 Si at 2.60 Å and 4 Y (2 at 3.11 and 2 at 3.34 Å) [4 more Si at 2.93 Å]"}, "lowest_mixture_of_other_formulas": [{"formula": "Y5Ru4Si14", "space_group": "P2_1/c", "share_of_atoms": 0.812, "formation_energy_eV_per_atom": -0.721, "structure_is_by_analogy": true}, {"formula": "Y2Ru3Si5", "space_group": "P4/mnc", "share_of_atoms": 0.118, "formation_energy_eV_per_atom": -0.897, "structure_is_by_analogy": true}, {"formula": "RuSi2", "space_group": "Cmce", "share_of_atoms": 0.071, "formation_energy_eV_per_atom": -0.566, "structure_is_from": "the Materials Project"}], "energy_above_that_mixture_meV_per_atom": 37}, "structure": {"cell": {"a": 4.139, "c": 9.894}, "sites": [["Y", "2a", 0, 0, 0], ["Ru", "2a", 0, 0, 0.3425], ["Si", "2a", 0, 0, 0.576], ["Si", "4b", 0, 0.5, 0.2344]], "relaxed_in": "r²SCAN", "before_relaxation": {"source": "a calculated one from the Alexandria database", "space_group": "I4mm", "cell": {"a": 4.16, "c": 9.932}, "sites": [["Y", "2a", 0, 0, 0], ["Ru", "2a", 0, 0, 0.3425], ["Si", "2a", 0, 0, 0.5768], ["Si", "4b", 0, 0.5, 0.2341]]}}, "notes_on_the_results": {"notes": ["The relaxed crystal is itself among the listed phases, one built by analogy with a form of CeRuSi₃.", "No lower state came from starting with parallel or opposed spins."]}, "run_times": {"relaxation_and_ground_state": ["The learned potential PET-MAD, first guess at the structure, which DFT may not use (5 atoms): 14 s on 4 vCPUs (AMD EPYC).", "r²SCAN single point, 11 runs: from 5 s (5 atoms, 392 k-points, light settings) to 21 s (10 atoms, 216 k-points, spin-polarised, light settings) on 4 vCPUs (AMD EPYC), summing to 99 s.", "r²SCAN single point (10 atoms, 256 k-points, spin-polarised, light settings): 12 s on 16 vCPUs (AMD EPYC).", "r²SCAN relaxation (5 atoms, 512 k-points, 5 steps): 14 s on 4 vCPUs (AMD EPYC).", "r²SCAN single point with band energies (5 atoms, 512 k-points, bands at 284 k-points): 16 s on 4 vCPUs (AMD EPYC).", "Together these used 13 vCPU-minutes."]}}